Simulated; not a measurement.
{"formula": "ScMn2BC", "space_group": "Cmcm", "property": "optical response and colour of a metal", "method": {"name": "r²SCAN", "program": "dft", "known_error": "In our tests on 21 metals, its reflectance near 633 nm missed the measured one by 4 percentage points in the median, but by 19 to 28 in copper, TiN and AuAl₂, and in an earlier test by 38 in VN."}, "notes": ["The spectrum is that of independent particles, without local fields or spin–orbit coupling. The free electrons' damping isn't calculated, but taken as 0.1 eV. The transitions between bands are smeared by 0.1 eV, and their lifetimes, which would smooth peaks and dips, are left out.", "A reflectance is a flat surface's at normal incidence, and the colour is that of its mirror reflection in daylight. They and ε are means over polarisations. The film is free-standing and has that mean ε, and the sunlight is AM1.5G. The sphere is far smaller than the wavelength, and a value for a range is a mean over photon energy.", "These are the figures of the magnetic order that is given, and can change much with that order. The plasma energy and colour can be far off if the moments are false.", "The lowest plasmon is taken as the first energy at which ε₁ rises through zero with an ε₂ under 2, or under 5 if that zero is sharp. The strongest peak of energy loss can lie far higher. Over 8 eV ε₁ often grazes zero, so the plasmon can be many eV wide, and another zero could have counted. Its energy hasn't been tested against measurement.", "The remaining notes are on the crystal's structure and ground state.", "r²SCAN can give a metal moments that are too large, or that the real one lacks, and can choose the wrong order."], "caution": "The crystal's structure or ground state is in some doubt; see the notes after the results.", "structure": {"cell": {"a": 3.287, "b": 10.073, "c": 6.575}, "sites": [["Sc", "4c", 0, 0.4586, 0.25], ["Mn", "8f", 0, 0.1764, 0.0627], ["B", "4c", 0, 0.7373, 0.25], ["C", "4a", 0, 0, 0]], "relaxed_in": "r²SCAN", "starting_structure": "a calculated one from the Alexandria database"}, "values": {"unscreened_plasma_energy_of_free_electrons_eV": 2.52, "least_unscreened_plasma_energy_over_polarisations_eV": 1.29, "polarisation_of_plasmon_and_onset": "along a", "lowest_plasmon_eV": 11.21, "interband_onset_eV": null, "reflectance_percent": {"450 nm": 52, "550 nm": 52, "633 nm": 55, "650 nm": 54}, "permittivity_at_633_nm": {"ε1": 3.3, "ε2": 24}, "interband_ε2": {"0.5 eV": 57, "0.75 eV": 58, "1 eV": 31, "1.25 eV": 36, "1.5 eV": 29, "2 eV": 24, "3 eV": 16, "5 eV": 9.9}, "colour_CIELAB": {"L*": 78, "a*": 2, "b*": 1, "C*": 2}, "sunlight_absorbed_by_an_opaque_piece_percent": 44, "daylight_through_a_10_nm_film_percent": 21, "width_of_hyperbolic_range_eV": 0.0, "absorption_of_a_small_sphere_in_water_um2_per_um3": {"400 to 700 nm": 13, "700 to 1350 nm": 4.7}, "mean_interband_ε2_from_800_to_2500_nm": 41}, "ground_state": {"method": "r²SCAN", "program": "dft", "energy_above_hull_meV_per_atom": 43, "magnetic_order": "antiferromagnetic", "kind_of_order_is_decided_in_this_method": false}, "notes_on_the_results": {"notes": ["The free electrons' plasma energy is 2.52 eV (3.1 along a, 1.3 along b and 2.8 along c). The plasmon is given for light polarised along a, where the crystal conducts best. That polarisation's ε₁ first rises through zero at 0.37 eV, but with an ε₂ of 75 that is too damped to count as a plasmon. The lowest zero that is sharp, or has little loss, is the plasmon at 11.21 eV.", "Up to 8 eV, the mean ε₂ of the transitions between bands has a local peak of 63 at 0.6 eV. For light polarised along a, the ε₂ of the transitions between bands is already over 1 at 0.3 eV, the lowest energy that is looked at, so no onset is given. A clear window, in which it stays under 1 just above the plasmon, is looked for only where the plasmon lies under 5 eV.", "At 633 nm, by axis, ε is −1.2 + 19i along a, 3.4 + 30i along b and 7.7 + 22i along c. Depending on the polarisation, it reflects 54% along a, 58% along b and 51% along c, a contrast of 8 points by the unrounded values.", "The absorption of a small sphere of it in water has no strong, clear peak between 0.5 and 5 eV, but rises to 48 μm² per μm³ by 5 eV. The sphere's plasmon needs ε₁ near −3.5 and a small ε₂.", "From 2.38 eV to 3.81 eV, ε₁ is negative for one polarisation and positive for another, and that is the widest of several such stretches. But to count as hyperbolic it has to be larger in size than ε₂ in both, and no such range is 0.05 eV wide. Within that stretch it comes nearest at 2.76 eV, where ε is −0.71 + 14i along a, −4.7 + 21i along b and 3.8 + 18i along c.", "The remaining notes are on the crystal's structure and ground state.", "The magnetic order is undecided, since the lowest states are too close to rank with confidence."]}, "run_times": {"this_property": ["r²SCAN single point with independent-particle optics (10 atoms, 864 k-points, 116 bands, k·p interpolation between the k-points, spin-polarised): 95 s on 16 vCPUs (AMD EPYC)."]}}